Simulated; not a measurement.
{"material": "amorphous SiO₂/largely crystalline HfO₂ with an oxide layer of 75% Sc and 25% Mg", "family": "dipole layers between amorphous silica and largely crystalline hafnia", "design": {"dopant": "Mg", "codopant": "Sc", "share": 75}, "added_cations_1e14_per_cm2": {"Mg": 1.81, "Sc": 5.44}, "method": "Learned potentials made this structure. NEP89 quenched the two films, and PET-MAD relaxed them, and then, with every mass set to 25 u, melted the middle of the stack at 5000 K, held it at 3200 K for 4.5 ps, cooled it to 1400 K in 9 ps and then to 100 K, and relaxed it. r²SCAN in our DFT code at 500 eV (PAW, Γ point, dipole correction) then relaxed it for up to 12 steps, towards 0.12 eV/Å. Atoms tagged 0 stayed where the potentials put them, and those tagged 2 moved as one body. The undoped stacks' and crystalline oxides' values were calculated beforehand in our DFT code, with the same PAW files. A threshold shift is the vacuum step of a blank, which is the same stack with a layer of HfO₂, less this stack's.", "check_against_measurements": {"summary": "This method missed its check against measured shifts twice. At first, against the stack with no layer, only three of La, Al, Y, Mg and Sc had the right sign, where four were asked. The blank was brought in after that, and Ti, Ta, Sr and three lanthanides were tried, the last with Y standing in for them in the melt. Differences between layers were then 0.32 V off (root mean square), where 0.25 was allowed and predicting no change gives 0.44. Against the blank, ten of the 11 shifts were too negative, and two of the three measured as positive weren't reproduced. The most negative shift was about twice the largest reported for it, and for the four new elements with negative measured shifts, differences were no better than predicting none. So the check supports a large change's direction, and not its size. Most measured doses are unknown, and two values are inferred from abstracts. The other elements, and the gap, thickness and energy, are unchecked.", "properties": {"threshold shift": {"bar": "missed, with differences between layers 0.32 V off, where 0.25 was allowed and predicting no change gives 0.44, and two of three measured positive shifts not reproduced", "least_change_taken_as_resolved": "0.75 V"}}}, "limits": "There is no silicon channel, gate metal or fixed charge, and the layer was put at the interface by hand. The potentials have no explicit long-range electrostatics. PET-MAD's energies favour large dipoles more than r²SCAN's do, so it probably exaggerates differences between layers. The slab's free faces can set its gap. The melt's height is fixed by an assumed volume for each oxide, which the added thickness mostly repeats.", "zero_of_the_shifts": "The blank only adds HfO₂ to HfO₂, which should shift nothing, yet its vacuum step lies 0.26 ± 0.05 V from that of the stack with no layer, for an unknown cause. So the zero of these shifts is unsure by about that much, and those from the blank were mostly more negative than the measured ones. This layer's mean shift is negative from the blank and positive from the stack with no layer, so the calculation doesn't show which way it moves a threshold.", "cells": 128, "threshold_shift_V": {"mean": -0.183, "standard_error": 0.07}, "added_thickness_angstrom": {"mean": 1.967, "standard_error": 0.023}, "slab_gap_r2SCAN_plus_HSE06_opening_eV": {"mean": 4.926, "standard_error": 0.052}, "energy_per_cation_from_crystalline_oxide_eV": {"mean": 0.24, "standard_error": 0.033}, "single_cells_shifts_V": [1.62, -1.18, -0.09, -0.44, -0.8, 0.83, -0.03, -1.65, -0.26, 0.27, 0.12, 0.73, -0.61, -0.25, 0.89, -1.11, -0.57, 0.05, -0.25, 1.17, -1.88, 0.08, 0.79, -0.43, 0.58, 0.44, -0.15, -1.06, -0.46, -0.61, -0.82, -0.85, -1.58, -1.16, 0.43, 0.31, -1.32, 0.49, -0.08, -2.11, 0.94, 1.17, -0.29, -0.41, 0.15, 1.44, 0.3, -0.14, 0.48, 0.5, -0.13, -1.7, 0.43, -0.88, 0.24, 0.15, -0.27, -0.99, 0.31, -0.78, 0.1, -0.75, 0.23, -0.88, -0.85, 0.26, -0.8, 0.14, 0.3, -1.16, 0.25, 0.73, 0.37, 0.09, 0.1, -0.61, 0.9, -1.41, -0.08, -0.34, -0.32, -0.11, -0.42, 0.34, 0.46, -0.36, 0.39, -0.39, 0.58, -1.38, -0.26, -0.83, 0.65, 0.76, -0.7, 0.38, 0.76, 1.08, -0.88, -0.58, -1.74, -0.17, -0.13, -1.8, -0.35, -0.37, 1.32, -0.14, 0.79, 0.15, -0.11, -1.12, -0.25, 1.49, -0.1, -1.74, -1.8, -1.64, -0.19, -0.48, -0.22, -1.12, 0.21, -0.23, -0.1, 0.17, 0.63, 0.33], "report": "Means over 128 cells, each ± its standard error. Learned potentials melted, quenched and relaxed them, and r²SCAN relaxed their middles further.\nThreshold shift from the blank: −0.18 ± 0.07 V. Single cells scatter by 0.79 V, with quartiles of −0.71, −0.13 and +0.33 V.\nThat is a dipole of −0.07 ± 0.03 D for each added cation, counted positive where the hafnia's side is positive.\nFrom the stack with no layer, the shift would be +0.08 ± 0.08 V. The check against measurements didn't settle which zero is better. Of its oxygens, 56% also bind Si and 50% Hf. Its depths have a standard deviation of 2.0 Å.\nSc: effective coordination number 4.7, with Sc–O bonds of 2.07 Å. Of its oxygens, 46% also bind Si and 62% Hf. Its depths have a standard deviation of 1.8 Å.\nAgainst the stack with no layer, Si–O–Si bridges change by −3.3 ± 0.2 a cell, and oxygens on just one Si by +6.8 ± 0.4. Against the blank, whose HfO₂ itself opens about two bridges, they change by −1.3 ± 0.2 and +2.7 ± 0.4.\nThickness added to the stack with no layer: +1.97 ± 0.02 Å. The melt was held 2.01 Å taller, by an assumed 27.8 Å³ for each added cation with its oxygen, so this thickness mostly repeats an input.\nGap of the whole slab: 4.93 ± 0.05 eV, against 5.09 in the blank. It is r²SCAN's mean of 3.86 eV, plus the 1.07 eV that HSE06 adds in 4 of the cells.\nIn r²SCAN the highest filled state lies 94% on O, with 22% in the two unmelted outer layers. In r²SCAN the lowest empty state lies 38% on O, 37% on Hf, 21% on Sc, with 46% in the two unmelted outer layers. A state's shares are as our DFT code divides it among the atoms, and another division would give other shares.\nEnergy to take in a cation from MgO (space group 225, relaxed in r²SCAN in VASP) and Sc₂O₃ (space group 206, relaxed in r²SCAN in VASP): +0.24 ± 0.03 eV. It includes what the fast quench leaves in the glass.\nr²SCAN's root mean square force on the melted atoms was 0.17 eV/Å before it relaxed them. The largest force left in a cell has a median of 0.10 eV/Å, and is at most 1.91.", "run_times": ["melt and quench of 2 cells with the learned potential PET-MAD, 64 runs (163 atoms): 2,967 to 6,470 s each on 4 vCPUs (AMD EPYC, Intel Xeon).", "r²SCAN relaxation in our DFT code, 128 runs (163 atoms): 99 to 826 s each on 16 vCPUs (AMD EPYC, Intel Xeon).", "HSE06 single point in our DFT code, 4 runs (163 atoms): 669 to 952 s each on 16 vCPUs (Intel Xeon)."]}